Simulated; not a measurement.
{"formula": "LaAuAl5", "space_group": "P4/mmm", "property": "optical response and colour of a metal", "method": {"name": "r²SCAN", "program": "dft", "known_error": "In our tests on 21 metals, its reflectance near 633 nm missed the measured one by 4 percentage points in the median, but by 19 to 28 in copper, TiN and AuAl₂, and in an earlier test by 38 in VN."}, "notes": ["The spectrum is that of independent particles, without local fields or spin–orbit coupling. The free electrons' damping isn't calculated, but taken as 0.1 eV. The transitions between bands are smeared by 0.1 eV, and their lifetimes, which would smooth peaks and dips, are left out.", "A reflectance is a flat surface's at normal incidence, and the colour is that of its mirror reflection in daylight. They and ε are means over polarisations. The film is free-standing and has that mean ε, and the sunlight is AM1.5G. The sphere is far smaller than the wavelength, and a value for a range is a mean over photon energy. The dip is the lowest clear local minimum from 390 to 750 nm, and its place is only rough.", "r²SCAN misplaces the f levels of La, so the transitions from or to them are unreliable.", "The lowest plasmon is taken as the first energy at which ε₁ rises through zero with an ε₂ under 2, or under 5 if that zero is sharp. The strongest peak of energy loss can lie far higher. Over 8 eV ε₁ often grazes zero, so the plasmon can be many eV wide, and another zero could have counted. Its energy hasn't been tested against measurement."], "values": {"unscreened_plasma_energy_of_free_electrons_eV": 5.07, "least_unscreened_plasma_energy_over_polarisations_eV": 3.42, "polarisation_of_plasmon_and_onset": "across c", "lowest_plasmon_eV": 14.35, "interband_onset_eV": null, "reflectance_percent": {"450 nm": 61, "550 nm": 57, "633 nm": 56, "650 nm": 57}, "permittivity_at_633_nm": {"ε1": 0.56, "ε2": 21}, "dip_in_reflectance": {"wavelength_nm": 610, "reflectance_percent": 56}, "interband_ε2": {"0.5 eV": 44, "0.75 eV": 43, "1 eV": 40, "1.25 eV": 28, "1.5 eV": 22, "2 eV": 21, "3 eV": 17, "5 eV": 6.6}, "colour_CIELAB": {"L*": 80, "a*": 0, "b*": -3, "C*": 3}, "sunlight_absorbed_by_an_opaque_piece_percent": 37, "daylight_through_a_10_nm_film_percent": 18, "width_of_hyperbolic_range_eV": 0.0, "absorption_of_a_small_sphere_in_water_um2_per_um3": {"400 to 700 nm": 12, "700 to 1350 nm": 4.9}, "mean_interband_ε2_from_800_to_2500_nm": 35}, "structure": {"cell": {"a": 4.447, "c": 7.113}, "sites": [["La", "1a", 0, 0, 0], ["Au", "1b", 0, 0, 0.5], ["Al", "1c", 0.5, 0.5, 0], ["Al", "4i", 0, 0.5, 0.2992]], "relaxed_in": "r²SCAN", "starting_structure": "a guess, made by putting other elements into a known structure and scaling its cell"}, "ground_state": {"method": "r²SCAN", "program": "dft", "energy_above_hull_meV_per_atom": 185, "magnetic_order": "none"}, "notes_on_the_results": {"notes": ["The free electrons' plasma energy is 5.07 eV (5.7 across c and 3.4 along c). The plasmon is given for light polarised across c, where the crystal conducts best. With the transitions between bands, the lowest plasmon lies at 14.35 eV, where that polarisation's ε₁ rises through zero and ε₂, with the free electrons' part, is 0.45.", "For light polarised across c, the ε₂ of the transitions between bands is already over 1 at 0.3 eV, the lowest energy that is looked at, so no onset is given. A clear window, in which it stays under 1 just above the plasmon, is looked for only where the plasmon lies under 5 eV.", "At 633 nm, by axis, ε is −4.4 + 20i across c and 10 + 23i along c. Depending on the polarisation, it reflects 58% across c and 51% along c, a contrast of 7 points.", "The absorption of a small sphere of it in water has no strong, clear peak between 0.5 and 5 eV, but rises to 78 μm² per μm³ by 5 eV. The sphere's plasmon needs ε₁ near −3.5 and a small ε₂.", "From 0.60 eV to 2.52 eV, ε₁ is negative for one polarisation and positive for another. But to count as hyperbolic it has to be larger in size than ε₂ in both, and no such range is 0.05 eV wide. Within that stretch it comes nearest at 1.88 eV, where ε is −5.4 + 21i across c and 8.1 + 23i along c."]}, "run_times": {"this_property": ["r²SCAN single point with independent-particle optics (7 atoms, 392 k-points, 196-point k-mesh for the optics, 77 bands, k·p interpolation between the k-points): 30 s on 4 vCPUs (AMD EPYC)."]}}